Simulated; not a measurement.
{"formula": "Cu3Au4", "space_group": "C2/m", "property": "optical response and colour of a metal", "method": {"name": "r²SCAN", "program": "dft", "known_error": "In our tests on 21 metals, its reflectance near 633 nm missed the measured one by 4 percentage points in the median, but by 19 to 28 in copper, TiN and AuAl₂, and in an earlier test by 38 in VN."}, "notes": ["The spectrum is that of independent particles, without local fields or spin–orbit coupling. The free electrons' damping isn't calculated, but taken as 0.1 eV. The transitions between bands are smeared by 0.1 eV, and their lifetimes, which would smooth peaks and dips, are left out.", "A reflectance is a flat surface's at normal incidence, and the colour is that of its mirror reflection in daylight. They and ε are means over polarisations. The film is free-standing and has that mean ε, and the sunlight is AM1.5G. The sphere is far smaller than the wavelength, and a value for a range is a mean over photon energy.", "r²SCAN puts the filled d bands of Cu and Au too high, so any transitions from them begin too low, in a true metal by some tenths of an eV.", "The lowest plasmon is taken as the first energy at which ε₁ rises through zero with an ε₂ under 2, or under 5 if that zero is sharp."], "caution": "The crystal's structure or ground state is in some doubt; see the notes after the results.", "values": {"unscreened_plasma_energy_of_free_electrons_eV": 8.18, "least_unscreened_plasma_energy_over_polarisations_eV": 7.91, "polarisation_of_plasmon_and_onset": "none, as they are those of the mean ε", "lowest_plasmon_eV": null, "interband_onset_eV": null, "reflectance_percent": {"450 nm": 53, "550 nm": 64, "633 nm": 72, "650 nm": 73}, "permittivity_at_633_nm": {"ε1": -11, "ε2": 8.3}, "interband_ε2": {"0.5 eV": 42, "0.75 eV": 24, "1 eV": 8.8, "1.25 eV": 4.0, "1.5 eV": 2.7, "2 eV": 7.5, "3 eV": 7.3, "5 eV": 4.8}, "plasmonic_quality_−ε1/ε2_at_633_nm": 1.3, "colour_CIELAB": {"L*": 84, "a*": 2, "b*": 10, "C*": 10}, "sunlight_absorbed_by_an_opaque_piece_percent": 22, "daylight_through_a_10_nm_film_percent": 41, "width_of_hyperbolic_range_eV": 0.0, "absorption_of_a_small_sphere_in_water_um2_per_um3": {"400 to 700 nm": 29, "700 to 1350 nm": 2.0}, "mean_interband_ε2_from_800_to_2500_nm": 13}, "structure": {"cell": {"a": 7.116, "b": 4.721, "c": 7.305, "beta": 118.73}, "sites": [["Cu", "2a", 0, 0, 0], ["Cu", "4i", 0.1422, 0, 0.435], ["Au", "4i", 0.2771, 0, 0.8571], ["Au", "4i", 0.434, 0, 0.2951]], "relaxed_in": "r²SCAN", "starting_structure": "a calculated one from the Alexandria database"}, "ground_state": {"method": "r²SCAN", "program": "dft", "energy_above_hull_meV_per_atom": 78, "magnetic_order": "none"}, "notes_on_the_results": {"notes": ["The free electrons' plasma energy is 8.18 eV (8.4 nearly perpendicular to the ab plane, 8.2 along b and 7.9 at 5° from a). The mean ε₁ first rises through zero at 6.24 eV, but with an ε₂ of 3.9 that is too damped to count as a plasmon. With such a loss a zero counts only if its width is under a fifth of its energy, and this one's width is more than that energy. The mean ε has no plasmon up to 23 eV.", "Up to 8 eV, the mean ε₂ of the transitions between bands has a local peak of 7.5 at 2.6 eV. It is already over 1 at 0.3 eV, the lowest energy that is looked at, so no onset is given.", "At 633 nm, depending on the polarisation, the reflectance runs from 69 to 76%, a contrast of 7 points.", "The absorption of a small sphere of it in water has no strong, clear peak between 0.5 and 5 eV, but rises to 78 μm² per μm³ by 5 eV. The sphere's plasmon needs ε₁ near −3.5 and a small ε₂.", "From 4.86 eV to 6.78 eV, ε₁ is negative for one polarisation and positive for another, and that is the widest of several such stretches. But to count as hyperbolic it has to be larger in size than ε₂ in both, and no such range is 0.05 eV wide. Within that stretch it comes nearest at 6.07 eV, where ε is −0.68 + 4.0i along b and 0.71 + 4.2i nearly perpendicular to the bc plane.", "The remaining notes are on the crystal's structure and ground state.", "Another structure of this formula, one from Alexandria in space group I4/mmm, lies 55 meV per atom below the crystal."]}, "run_times": {"this_property": ["r²SCAN single point with independent-particle optics (7 atoms, 576 k-points, 144-point k-mesh for the optics, 103 bands, k·p interpolation between the k-points): 2.2 min on 4 vCPUs (Intel Xeon)."]}}